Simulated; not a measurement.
{"material": "amorphous La₀.₅Si₀.₅O₁.₅N₀.₁₇ on Si", "family": "amorphous insulators on silicon, germanium and other cubic channels", "design": {"channel": "Si", "host": "La", "guest": "Si", "share": 0.5, "nitrogen": 0.1}, "what": "one cell of amorphous La₀.₅Si₀.₅O₁.₅N₀.₁₇", "formula": "La19N7O56Si19", "method": "Quenched from the melt with the learned potential PET-MAD, which also gave the vibrations, and relaxed with its cell in r²SCAN (our DFT code). The gap with vibrations is from one snapshot, so its difference from the gap at rest is noisy. A gap is at Γ. It passes over one filled level for every 20 anions, and up to as many empty ones that are spread over fewer than ten atoms. The optical permittivity is from r²SCAN in VASP.", "check_against_measurements": {"summary": "This method failed its check, against internal photoemission from one group on 12 channels and photoemission from seven groups on silicon. Between channels, a change in the insulator's conduction edge over the channel's valence edge was 0.68 eV off (root mean square), where 0.5 was allowed and predicting no change gives 0.70. A change of insulator was 0.69 eV off for electrons, against 0.64, and 0.87 for holes, against 0.92. Without silica, both were about twice as far off as predicting no change. Against internal photoemission, the conduction edges of insulators other than silica lay 0.5 eV too low on silicon, on average, and 0.5 eV too high on germanium. Barriers for holes were 0.7 eV too high on average, and Al₂O₃'s and HfO₂'s on silicon 0.9 to 2.3 eV too high. Nine of the alloy channels weren't compared, SiGe among them. The channel's gap, which the barrier for electrons subtracts, is unchecked, as are the density, the permittivity and the bonds.", "properties": {}}, "caveats": ["By our own rule, a cell is partly crystallised if its cations' strongest Bragg peak is over half a perfect crystal's. Glassy ones have 0.15 to 0.4 of it, and some lie between.", "The hybrid's gaps of these glasses can miss those of real films by about 2 eV either way. Silica's is 9.9 eV against a measured 8.9 (Afanas'ev and Stesmans, 2000)."], "quench_ps": 13.8, "partly_crystallised": false, "density_g_cm3": 4.543, "optical_permittivity_zz": 3.32, "gap_ev": {"r2scan": 4.005, "hse06": 4.778, "dielectric_dependent_pbe0": 5.954, "dielectric_dependent_pbe0_with_vibrations": 5.766}, "cations": {"La": {"anions_around": 6.947, "median_bond_angstrom": 2.53}, "Si": {"anions_around": 4.0, "median_bond_angstrom": 1.652}}, "largest_force_left_ev_angstrom": 0.04, "structure_from_learned_potential": {"lattice_angstrom": [[11.49, 0.0, 0.0], [0.0, 11.49, 0.0], [0.0, 0.0, 11.49]], "sites_fractional": [["La", 0.498, 0.702, 0.4714], ["Si", 0.0622, 0.6107, 0.4744], ["Si", 0.2408, 0.5557, 0.1039], ["O", 0.8382, 0.9346, 0.9102], ["Si", 0.7527, 0.3924, 0.6989], ["O", 0.0796, 0.9956, 0.823], ["O", 0.6264, 0.0953, 0.9167], ["La", 0.7952, 0.6681, 0.6016], ["O", 0.76, 0.7268, 0.8285], ["O", 0.6651, 0.9836, 0.7116], ["O", 0.8942, 0.071, 0.5291], ["La", 0.8082, 0.176, 0.3188], ["O", 0.7827, 0.97, 0.2962], ["O", 0.2169, 0.2249, 0.4662], ["N", 0.4501, 0.9855, 0.7933], ["La", 0.4351, 0.9857, 0.3556], ["O", 0.7965, 0.5625, 0.9924], ["Si", 0.5055, 0.618, 0.7725], ["La", 0.1611, 0.201, 0.8532], ["La", 0.8281, 0.7469, 0.3032], ["Si", 0.8734, 0.8171, 0.8383], ["Si", 0.5151, 0.2098, 0.2104], ["O", 0.9333, 0.6046, 0.4157], ["O", 0.1925, 0.4109, 0.837], ["O", 0.5963, 0.547, 0.1292], ["O", 0.9632, 0.2064, 0.9264], ["O", 0.3668, 0.7901, 0.3498], ["Si", 0.7335, 0.5894, 0.8649], ["La", 0.7286, 0.9753, 0.0766], ["O", 0.5095, 0.1349, 0.6274], ["Si", 0.2749, 0.5242, 0.8468], ["Si", 0.0915, 0.8176, 0.3191], ["La", 0.4158, 0.0491, 0.0153], ["O", 0.7568, 0.4389, 0.5621], ["O", 0.4079, 0.8883, 0.1551], ["N", 0.0742, 0.2104, 0.6616], ["La", 0.164, 0.1339, 0.2221], ["La", 0.5219, 0.3605, 0.9102], ["O", 0.8955, 0.8539, 0.7017], ["La", 0.0058, 0.4665, 0.237], ["O", 0.1037, 0.5479, 0.0634], ["N", 0.9947, 0.7509, 0.8858], ["La", 0.6748, 0.4565, 0.3708], ["O", 0.2435, 0.4551, 0.2067], ["O", 0.7674, 0.8443, 0.4911], ["O", 0.4726, 0.4996, 0.4174], ["O", 0.8867, 0.3507, 0.3642], ["Si", 0.5951, 0.9823, 0.8399], ["Si", 0.946, 0.1776, 0.063], ["O", 0.1961, 0.6351, 0.819], ["O", 0.1367, 0.7193, 0.4179], ["N", 0.8119, 0.5119, 0.7686], ["O", 0.6557, 0.0511, 0.4762], ["O", 0.1247, 0.0196, 0.5287], ["Si", 0.5823, 0.0152, 0.5972], ["O", 0.232, 0.1074, 0.0352], ["O", 0.0161, 0.2738, 0.1452], ["Si", 0.7254, 0.5968, 0.1124], ["La", 0.0137, 0.5495, 0.8796], ["O", 0.2843, 0.1081, 0.663], ["O", 0.5945, 0.8649, 0.3436], ["O", 0.844, 0.2831, 0.6947], ["O", 0.9966, 0.8899, 0.4015], ["N", 0.2944, 0.6864, 0.1414], ["O", 0.3269, 0.5239, 0.9853], ["O", 0.6853, 0.6425, 0.4245], ["O", 0.5729, 0.6425, 0.6539], ["Si", 0.3075, 0.8069, 0.2209], ["O", 0.5901, 0.8827, 0.9419], ["La", 0.9, 0.0835, 0.7434], ["La", 0.1, 0.8944, 0.002], ["O", 0.2985, 0.8377, 0.6812], ["La", 0.3201, 0.3913, 0.3823], ["N", 0.5893, 0.5727, 0.8838], ["La", 0.9751, 0.3487, 0.5518], ["O", 0.6304, 0.3521, 0.7526], ["O", 0.0137, 0.753, 0.2212], ["O", 0.487, 0.2554, 0.0807], ["Si", 0.0014, 0.0228, 0.4546], ["O", 0.5582, 0.0734, 0.1944], ["O", 0.3893, 0.1972, 0.2811], ["Si", 0.4092, 0.1152, 0.7267], ["O", 0.4448, 0.7383, 0.8236], ["O", 0.0098, 0.1138, 0.3474], ["O", 0.8115, 0.1669, 0.1101], ["O", 0.0043, 0.0516, 0.0986], ["Si", 0.3661, 0.8575, 0.7992], ["O", 0.397, 0.5194, 0.7691], ["O", 0.2971, 0.8761, 0.9211], ["La", 0.1064, 0.8113, 0.7011], ["O", 0.0341, 0.625, 0.612], ["O", 0.394, 0.2083, 0.8313], ["La", 0.4901, 0.7112, 0.0393], ["O", 0.6119, 0.2764, 0.2877], ["O", 0.4989, 0.9148, 0.5499], ["N", 0.1937, 0.9018, 0.2516], ["Si", 0.7013, 0.9317, 0.407], ["O", 0.7159, 0.7399, 0.1199], ["O", 0.123, 0.4859, 0.4392], ["Si", 0.1746, 0.1479, 0.5777], ["O", 0.8113, 0.5486, 0.2145]]}, "structure_after_r2scan": {"lattice_angstrom": [[12.117, -0.123, 0.157], [-0.123, 10.896, 0.286], [0.157, 0.286, 11.547]], "sites_fractional": [["La", 0.5066, 0.7004, 0.4718], ["Si", 0.0471, 0.6103, 0.4952], ["Si", 0.2343, 0.5356, 0.1097], ["O", 0.8463, 0.9344, 0.9081], ["Si", 0.7643, 0.3841, 0.7038], ["O", 0.0874, 0.9839, 0.8238], ["O", 0.5995, 0.1041, 0.9062], ["La", 0.7816, 0.6716, 0.6133], ["O", 0.7589, 0.7263, 0.8366], ["O", 0.6447, 0.9826, 0.7094], ["O", 0.909, 0.0852, 0.5265], ["La", 0.8345, 0.1927, 0.2683], ["O", 0.7701, 0.9873, 0.2905], ["O", 0.2434, 0.209, 0.4478], ["N", 0.4386, 0.9809, 0.7964], ["La", 0.4293, 0.9933, 0.3553], ["O", 0.7777, 0.558, 0.0088], ["Si", 0.5046, 0.614, 0.7823], ["La", 0.1739, 0.1924, 0.8358], ["La", 0.8312, 0.7631, 0.3181], ["Si", 0.8764, 0.8079, 0.843], ["Si", 0.5344, 0.2195, 0.199], ["O", 0.9201, 0.6312, 0.4576], ["O", 0.1955, 0.4054, 0.8513], ["O", 0.6008, 0.5866, 0.1559], ["O", 0.9876, 0.2273, 0.9055], ["O", 0.3608, 0.784, 0.3666], ["Si", 0.7271, 0.5809, 0.8785], ["La", 0.7136, 0.9746, 0.0647], ["O", 0.5006, 0.1441, 0.6231], ["Si", 0.2767, 0.5238, 0.8547], ["Si", 0.091, 0.8157, 0.3289], ["La", 0.409, 0.0421, 0.0196], ["O", 0.7731, 0.443, 0.569], ["O", 0.4022, 0.8693, 0.1602], ["N", 0.0932, 0.2174, 0.6445], ["La", 0.1598, 0.1758, 0.1969], ["La", 0.5304, 0.3321, 0.8841], ["O", 0.9025, 0.8486, 0.7042], ["La", 0.9967, 0.4971, 0.2371], ["O", 0.1088, 0.5529, 0.0641], ["N", 0.9886, 0.7337, 0.8905], ["La", 0.6783, 0.4478, 0.3845], ["O", 0.225, 0.4055, 0.1923], ["O", 0.7572, 0.8601, 0.4909], ["O", 0.4816, 0.4913, 0.418], ["O", 0.8749, 0.3631, 0.3569], ["Si", 0.576, 0.9812, 0.836], ["Si", 0.9538, 0.1844, 0.0367], ["O", 0.1991, 0.6367, 0.8217], ["O", 0.1204, 0.7357, 0.453], ["N", 0.8047, 0.5021, 0.7861], ["O", 0.6498, 0.069, 0.4761], ["O", 0.1216, 0.0133, 0.5236], ["Si", 0.5739, 0.0237, 0.5929], ["O", 0.242, 0.1197, 0.0326], ["O", 0.9898, 0.289, 0.1314], ["Si", 0.7289, 0.6178, 0.126], ["La", 0.0178, 0.5255, 0.8682], ["O", 0.2843, 0.0962, 0.6523], ["O", 0.5883, 0.8767, 0.3486], ["O", 0.8564, 0.2768, 0.7029], ["O", 0.9941, 0.909, 0.3797], ["N", 0.2967, 0.6477, 0.1812], ["O", 0.3203, 0.5273, 0.992], ["O", 0.6865, 0.6436, 0.4307], ["O", 0.5675, 0.6461, 0.661], ["Si", 0.3043, 0.7881, 0.238], ["O", 0.5808, 0.8765, 0.9422], ["La", 0.9182, 0.0757, 0.7407], ["La", 0.0969, 0.8768, 0.0034], ["O", 0.2917, 0.8356, 0.6936], ["La", 0.3312, 0.394, 0.3694], ["N", 0.5868, 0.5616, 0.8887], ["La", 0.9645, 0.3317, 0.535], ["O", 0.6436, 0.329, 0.7344], ["O", 0.0182, 0.7256, 0.249], ["O", 0.493, 0.2713, 0.0746], ["Si", 0.0086, 0.0379, 0.4476], ["O", 0.5479, 0.0705, 0.1817], ["O", 0.4282, 0.222, 0.2923], ["Si", 0.4003, 0.1108, 0.7169], ["O", 0.4386, 0.7313, 0.8334], ["O", 0.0263, 0.1471, 0.3475], ["O", 0.8225, 0.1577, 0.064], ["O", 0.0201, 0.063, 0.0856], ["Si", 0.3557, 0.8481, 0.8097], ["O", 0.3966, 0.5124, 0.7805], ["O", 0.2926, 0.8624, 0.9348], ["La", 0.1103, 0.8026, 0.6964], ["O", 0.0432, 0.5911, 0.6354], ["O", 0.3814, 0.2103, 0.8141], ["La", 0.4709, 0.6909, 0.0493], ["O", 0.6463, 0.2776, 0.251], ["O", 0.4914, 0.9211, 0.5479], ["N", 0.1944, 0.8855, 0.2492], ["Si", 0.6909, 0.9492, 0.4046], ["O", 0.7498, 0.7668, 0.1243], ["O", 0.0925, 0.4925, 0.4264], ["Si", 0.1848, 0.1441, 0.5644], ["O", 0.8066, 0.5618, 0.2287]]}, "run_times": ["r²SCAN and HSE06 on the channel's crystal in our DFT code (8 atoms): 26 s on 16 vCPUs (Intel Xeon).", "melt, quench and vibrations of the glass with PET-MAD, 6 runs (101 atoms): 1,865 to 2,825 s each on 4 vCPUs (AMD EPYC).", "r²SCAN relaxation of the glass in our DFT code, 6 runs (101 atoms): 283 to 578 s each on 16 vCPUs (AMD EPYC, Intel Xeon).", "levels of the glass in our DFT code, once with HSE06 and twice with dielectric-dependent PBE0, 6 runs (101 atoms): 199 to 437 s each on 16 vCPUs (AMD EPYC, Intel Xeon).", "melt and quench of the insulator on the channel with PET-MAD, 10 runs (215 atoms): 561 to 1,284 s each on 16 vCPUs (AMD EPYC, Intel Xeon).", "r²SCAN relaxation of the stack in our DFT code, 10 runs (215 atoms): 144 to 646 s each on 16 vCPUs (AMD EPYC, Intel Xeon)."]}